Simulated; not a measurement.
{"formula": "Zr3TiN4", "space_group": "R-3m", "property": "vacancy", "of": {"defect": "Zr vacancy", "site": ["Zr", "3a", 0, 0, 0], "charge": 0}, "method": {"name": "r²SCAN supercell, relaxed in a fixed cell", "program": "dft", "known_error": "In 25 pure metals the vacancy's energy was 0.3 eV from the measured one on average and up to 1.1 eV off; no alloy or metallic compound was checked, and of magnetic compounds only two oxides, whose O vacancies were 0.3 and 0.9 eV too high."}, "notes": ["It is in a supercell of 72 atoms that repeats every 9.6 Å.", "In the compound the chemical potential of Zr is at most its element's, and wherever it is lower, the vacancy costs less by as much.", "An element's sites are numbered in the order in which the structure lists them."], "values": {"formation_energy_with_its_atom_put_in_its_element_eV": 2.42, "the_same_with_no_atom_moved_eV": 3.35, "element_as": "ω-Zr (space group P6/mmm, lower in r²SCAN than its usual form)", "change_of_net_moment_muB": 0.0}, "structure": {"cell": {"a": 3.188, "c": 31.149}, "sites": [["Zr", "3a", 0, 0, 0], ["Zr", "6c", 0, 0, 0.2471], ["Ti", "3b", 0, 0, 0.5], ["N", "6c", 0, 0, 0.1288], ["N", "6c", 0, 0, 0.3766]], "relaxed_in": "r²SCAN", "starting_structure": "a calculated one from the Alexandria database"}, "ground_state": {"method": "r²SCAN", "program": "dft", "energy_above_hull_meV_per_atom": 48, "magnetic_order": "none"}, "notes_on_the_results": {"notes": ["Of the sites that DFT relaxed, the cheapest is Zr1.", "Relaxing moves the nearest atoms: 6 N by 0.08 Å outwards.", "A learned potential (PET-OMat) gave DFT its first guesses, and found no other low minimum by pushing the atoms around this vacancy. Also relaxed: Zr2, 0.18 eV higher (its largest move is Ti's 0.12 Å). That comparison is only on the relaxation's coarser k-points."]}, "run_times": {"this_property": ["The learned potential PET-OMat, relaxations of a supercell with a vacancy (71 atoms, 2 defect positions): 31 s on 16 vCPUs (AMD EPYC).", "r²SCAN relaxation in a fixed cell, 3 runs (24 k-points, 5 steps): from 21 s (72 atoms) to 46 s (71 atoms) on 16 vCPUs, summing to 93 s.", "r²SCAN single point, 5 runs (71 atoms): from 35 s (24 k-points, spin-polarised) to 2.0 min (180 k-points) on 16 vCPUs (AMD EPYC), summing to 5.2 min.", "r²SCAN single point, 2 runs (71 atoms, 24 k-points): 38 to 71 s each on 4 vCPUs.", "r²SCAN single point (8 atoms, 1,620 k-points): 4 s on one H100 GPU.", "r²SCAN single point (8 atoms, 216 k-points): 14 s on 4 vCPUs (Intel Xeon 6975P-C).", "Together these used 2.1 vCPU-hours and 4 s of an H100.", "Its runs, timed or not, include those on the perfect crystal, but not any shared ones behind its element's energy."]}}